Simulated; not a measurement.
{"formula": "BaTi4O9", "space_group": "Pmmn", "property": "the electronic and static permittivities, Born charges and optical vibrations at Γ", "method": {"name": "the dielectric response, starting from the crystal as relaxed in HSE06+D3", "program": "our DFT code", "run_in": "HSE06+D3", "by_quantity": ["birefringence: HSE06+D3, of the electrons alone, at long wavelengths; in size", "refractive index: HSE06+D3, of the electrons alone, at long wavelengths"], "in_general": "Perturbation theory gives the electronic permittivity and, except in most magnets, the Born charges. Where it can't take the ground state's functional, another stands in. Harmonic vibrations give the ions' part. Against measurements, r²SCAN's electronic permittivity was typically 5% off (HSE06's 2%), at worst 31% high or 66% low, and the top frequency 3%. Across 120 crystals, r²SCAN's static permittivity was typically 4% off below 20, and 21% above. Our DFT code gives the electrons' response and force constants. A repeat uses VASP. Our own scripts take slopes where runs give only forces or Berry phases, impose symmetry and sum rules, find the modes, and apply Gonze and Lee's formulas.", "caveats": ["Our DFT code calculated the response to a field and the vibrations at Γ by perturbation theory in HSE06+D3, for the relaxed crystal. The force constants come from a coarser k-mesh than usual, and are corrected by the change that r²SCAN shows between the two. The field's k-mesh was a little too coarse. So the response is corrected by two thirds of the change that r²SCAN shows from that mesh to a converged one, since HSE06's electronic permittivity changed by about that share in our tests.", "Those differ slightly, which adds to the error of any difference between the runs, and can by itself fail a check."]}, "structure": {"origin_choice": 2, "cell": {"a": 3.753, "b": 14.414, "c": 6.249}, "sites": [["Ba", "2a", 0.25, 0.25, 0.2114], ["Ti", "4e", 0.25, 0.5377, 0.6955], ["Ti", "4e", 0.25, 0.6287, 0.2489], ["O", "2b", 0.25, 0.75, 0.1576], ["O", "4e", 0.25, 0.0101, 0.3489], ["O", "4e", 0.25, 0.0999, 0.7583], ["O", "4e", 0.25, 0.5945, 0.9398], ["O", "4e", 0.25, 0.6517, 0.5451]], "relaxed_in": "HSE06+D3", "starting_structure": "a calculated one from the Materials Project"}, "values": {"electronic_permittivity": 4.75, "static_permittivity": 39.3, "refractive_index": 2.179, "birefringence": 0.066, "lowest_optical_vibration_at_Γ_in_cm⁻¹": 53, "highest_vibration_at_Γ_without_the_longitudinal_shift_in_cm⁻¹": 924, "highest_vibration_at_Γ_with_the_longitudinal_shift_in_cm⁻¹": 999}, "notes_on_the_results": {"notes": ["Our DFT code calculated the response to a field and the vibrations at Γ by perturbation theory in HSE06+D3, for the relaxed crystal. The force constants come from a coarser k-mesh than usual, and are corrected by the change that r²SCAN shows between the two. The field's k-mesh was a little too coarse. So the response is corrected by two thirds of the change that r²SCAN shows from that mesh to a converged one, since HSE06's electronic permittivity changed by about that share in our tests. Uncorrected, its mean is 4.69.", "Electronic permittivity ε∞, with the ions held: 4.74 along a, 4.61 along b and 4.90 along c, with a mean of 4.75. Well below the gap and above the vibrations, the mean gives a refractive index of 2.179, and the birefringence is 0.066.", "Born charges in e, as means over directions, with their range over an element's sites: Ba +2.90, Ti +4.98 to +6.20, O −3.12 to −2.66.", "Static permittivity, with the ions free and the cell held: 45.2 along a, 33.7 along b and 39.1 along c, with a mean of 39.3. Of the 34.6 that the ions add to the mean, 4.47 comes from the vibration at 284 cm⁻¹ (kinetic energy 52% O and 47% Ti), 4.43 from that at 73 cm⁻¹ (69% Ba, 18% O and 13% Ti) and 3.63 from that at 150 cm⁻¹ (62% Ti and 38% O). The lowest vibration that adds 0.1 or more is at 57 cm⁻¹ (41% Ti, 41% O and 18% Ba), and adds 2.34. The polar vibrations' mean frequency, weighted by what each adds and taken over inverse squares, is 105 cm⁻¹.", "Optical vibrations at Γ, without the longitudinal shift, run from 53 to 924 cm⁻¹, and number 81. The lowest one's kinetic energy is 91% Ba, and the highest one's 89% O and 11% Ti. With the field that a long polar wave brings, the highest frequency in any direction is 999 cm⁻¹, and that vibration's kinetic energy is 80% O and 20% Ti."]}, "run_times": {"this_calculation": ["Our DFT code, HSE06+D3 DFPT Γ-point phonons with their ground state (28 atoms, 18 k-points): 5.9 min on 32 vCPUs (AMD EPYC).", "Our DFT code, r²SCAN DFPT Γ-point phonons with their ground state, 2 runs (28 atoms): 32 s (18 k-points) and 48 s (24 k-points) on 16 vCPUs (AMD EPYC).", "Our DFT code, HSE06 single point (28 atoms, 8 k-points): 12 s on 16 vCPUs (AMD EPYC).", "Our DFT code, HSE06 DFPT permittivity and Born charges with their ground state (28 atoms, 8 k-points): 5.9 min on 16 vCPUs (AMD EPYC).", "Our DFT code, r²SCAN DFPT permittivity and Born charges with their ground state (28 atoms, 8 k-points): 40 s on 16 vCPUs (AMD EPYC).", "Our DFT code, r²SCAN DFPT permittivity and Born charges with their ground state (28 atoms, 24 k-points, further k-points of its own for the field's response): 13 s on 16 vCPUs (AMD EPYC).", "Together these used 5.4 vCPU-hours."]}}